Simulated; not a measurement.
{"formula": "VRu", "space_group": "Pm-3m", "property": "lattice thermal conductivity", "of": {"temperature_K": 300}, "method": {"name": "the phonons' Boltzmann equation with three-phonon, four-phonon and isotope scattering but none by electrons or spins, and wave-like tunnelling between branches, on forces from r²SCAN", "program": "The DFT code, phono3py 4.13 and FourPhonon 1.3, with our own scripts for the force constants", "known_error": "In our test on six metals, against the lattice's part in published calculations that have the electrons' scattering, three came within 15% and three were about 2 to 4 times too high, and four carbides and nitrides that we checked for their high values were 4 to 9 times too high."}, "notes": ["The conductivity is a mean over directions, for the perfect lattice as it is at 0 K, whether or not that survives to this temperature.", "The force constants were fitted to the forces in 72 randomly displaced supercells, without the long-range forces of Born charges, which need a gap.", "The forces are those of its ferromagnetic order at 0 K. Heat that the spins carry is left out, and so is their scattering of phonons.", "In r²SCAN the crystal has no gap, or one of under 0.1 eV. Heat that electrons carry, which is most of a good metal's, is left out, and so is their scattering of phonons. In our test, InAs, InSb and black phosphorus, whose calculated gaps are under 0.1 eV, came within 13% of their measured conductivities. Cu, TiC and θ-TaN came within 15% of the lattice's part in published calculations that have that scattering, but W was 4 times as high. Al was about 2 to 3.5 times as high as published even without it.", "The strongest bonds set the cubic forces' share, which says little of a loosely held atom.", "The carriers' medians are weighted by the heat that each mode carries, and that of the free path needn't be the product of the other two. These medians follow whichever modes still carry the heat, so more scattering can raise them.", "Branches are counted from the lowest at each wavevector.", "The phonons' mesh has 9,261 wavevectors, and a listed mode's share of the heat is that of all its equivalent wavevectors together. The modes nearest Γ also stand for the longer waves that the mesh misses, so their shares, and those of the lowest frequencies, depend on the mesh.", "Tunnelling between branches is in the conductivity, and is left out of the shares of the heat and of the medians. Tunnelling isn't calculated again for any figure in grains, with one isotope or without four-phonon scattering.", "The grains' walls are taken to scatter every phonon.", "The heat capacity and the diffusivity too are the vibrations' alone.", "The supercells' electrons are smeared by 0.2 eV, which weakens any anomaly that comes from the Fermi surface.", "Wavevectors q are in the reciprocal axes of the conventional cell.", "The remaining notes are on the crystal's structure and ground state.", "A real form can lie above another if it is made at high pressure or temperature. DFT can also misrank two forms, as r²SCAN puts rutile above anatase, and hcp Co above bcc.", "r²SCAN can give a metal moments that are too large, or that the real one lacks, and can choose the wrong order."], "values": {"conductivity_W_per_m_K": 16, "isotopically_pure_conductivity_W_per_m_K": 17, "conductivity_in_100_nm_grains_W_per_m_K": 13, "lattice_thermal_diffusivity_mm2_per_s": 5.6, "isochoric_heat_capacity_MJ_per_m3_K": 2.89, "heat_carriers": {"median_free_path_nm": 11, "median_speed_km_per_s": 2.4, "median_lifetime_ps": 4.8, "percent_of_heat_capacity_that_carries_half_the_heat": 12}, "frequency_below_which_heat_is_carried_cm-1": {"50%": 118, "90%": 217}, "percent_of_heat_by_frequency_cm-1": {"0 to 25": 4, "25 to 50": 8, "50 to 75": 12, "75 to 100": 15, "100 to 125": 16, "125 to 150": 13, "150 to 175": 8, "175 to 200": 11, "200 to 225": 6, "225 to 250": 5, "over 250": 4}, "percent_of_heat_by_branch": {"1": 21, "2": 26, "3": 26, "4": 12, "5": 8, "6": 6}, "modes_that_carry_the_most_heat": [{"branch": 3, "at": "q = (1/21, 1/21, 0)", "equivalent_wavevectors": 12, "frequency_cm-1": 47, "speed_km_per_s": 5.9, "lifetime_ps": 35, "percent_of_heat": 2.4}, {"branch": 3, "at": "q = (2/21, 1/21, 0)", "equivalent_wavevectors": 24, "frequency_cm-1": 71, "speed_km_per_s": 5.2, "lifetime_ps": 23, "percent_of_heat": 1.9}, {"branch": 3, "at": "q = (2/21, 1/21, 1/21)", "equivalent_wavevectors": 24, "frequency_cm-1": 77, "speed_km_per_s": 4.9, "lifetime_ps": 23, "percent_of_heat": 1.7}, {"branch": 3, "at": "q = (1/21, 0, 0)", "equivalent_wavevectors": 6, "frequency_cm-1": 33, "speed_km_per_s": 6.1, "lifetime_ps": 31, "percent_of_heat": 1.3}, {"branch": 1, "at": "q = (1/21, 0, 0)", "equivalent_wavevectors": 6, "frequency_cm-1": 18, "speed_km_per_s": 3.3, "lifetime_ps": 99, "percent_of_heat": 1.2}, {"branch": 2, "at": "q = (1/21, 0, 0)", "equivalent_wavevectors": 6, "frequency_cm-1": 18, "speed_km_per_s": 3.3, "lifetime_ps": 99, "percent_of_heat": 1.2}, {"branch": 3, "at": "q = (1/21, 1/21, 1/21)", "equivalent_wavevectors": 8, "frequency_cm-1": 57, "speed_km_per_s": 5.7, "lifetime_ps": 31, "percent_of_heat": 1.2}, {"branch": 2, "at": "q = (1/21, 1/21, 0)", "equivalent_wavevectors": 12, "frequency_cm-1": 25, "speed_km_per_s": 3.3, "lifetime_ps": 49, "percent_of_heat": 1.0}], "heat_capacity_weighted_anharmonic_linewidth_percent_of_frequency": 1.1, "cubic_forces_at_classical_thermal_displacements_percent_of_harmonic": 14, "four_phonon_percent_of_heat_carrying_phonons_scattering": 11, "tunnelling_percent_of_conductivity": 1}, "structure": {"cell": {"a": 2.997}, "sites": [["V", "1a", 0, 0, 0], ["Ru", "1b", 0.5, 0.5, 0.5]], "relaxed_in": "r²SCAN", "starting_structure": "a calculated one from the Materials Project"}, "ground_state": {"method": "r²SCAN", "program": "dft", "energy_above_hull_meV_per_atom": 16, "magnetic_order": "ferromagnetic"}, "notes_on_the_results": {"notes": ["The conductivity would be 14% higher without four-phonon scattering, and 7% lower in the relaxation-time approximation.", "Our own correction for the longest sound waves, which phono3py's mesh samples poorly, gives 4% of the conductivity.", "A separate calculation of its harmonic spectrum, by frozen waves, found no imaginary mode at its own wavevectors.", "The remaining notes are on the crystal's structure and ground state.", "Another structure of this formula, one from OQMD in space group Pmma, lies 6 meV per atom below the crystal."]}, "run_times": {"this_property": ["Drawing of randomly displaced supercells: 1 s on 4 vCPUs (AMD EPYC).", "r²SCAN single point, 76 runs (spin-polarised): from 33 s (16 atoms, 72 k-points) to 9.1 min (30 atoms, 100 k-points) on 16 vCPUs, summing to 2.6 h.", "phono3py and FourPhonon, phonon Boltzmann transport with three-phonon scattering and randomly sampled four-phonon processes, after a fit of force constants to given forces (2 atoms, 9,261 three-phonon q-points): 2.7 min on 16 vCPUs (AMD EPYC).", "Together these used 42 vCPU-hours."]}}